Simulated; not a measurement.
{"formula": "LaRhGa", "space_group": "P4/nmm", "property": "Bader charges", "method": {"name": "r²SCAN, with Bader's analysis of the density", "program": "our DFT code", "known_error": "In our tests on over 100 crystals, our DFT code's and VASP's mean charges of an element differed by 0.01 e in the median, and by about 0.3 e at most, in perchlorates, where our DFT code's match a calculation with all the electrons."}, "notes": ["A Bader charge is not an oxidation state: in a salt it's usually smaller, and in an alloy it also counts how the atoms share the space.", "Our own script averages the atoms' charges, and gives any maximum of the density on a bond between two like atoms of a non-metal or metalloid to those atoms.", "Electrons between the atoms, as in an electride, count as an atom's unless the density has a maximum there."], "caution": "The crystal's structure or ground state is in some doubt; see the notes after the results.", "structure": {"origin_choice": 2, "cell": {"a": 4.333, "c": 7.193}, "sites": [["La", "2c", 0.25, 0.25, 0.3079], ["Rh", "2a", 0.75, 0.25, 0], ["Ga", "2c", 0.25, 0.25, 0.8143]], "relaxed_in": "r²SCAN", "starting_structure": "a calculated one from the Alexandria database"}, "values": {"mean_charges_e": {"La": 1.3, "Rh": -0.91, "Ga": -0.39}, "mean_basin_volumes_Å3": {"La": 26.1, "Rh": 19.6, "Ga": 21.8}}, "ground_state": {"method": "r²SCAN", "program": "our DFT code", "energy_above_hull_meV_per_atom": 44, "magnetic_order": "none"}, "notes_on_the_results": {"notes": ["The remaining notes are on the crystal's structure and ground state.", "The crystal lies 44 meV per atom above another structure of this formula, one built by analogy with a form of CeRhGa, in space group Pnma."]}, "run_times": {"this_property": ["Our DFT code, r²SCAN single point with Bader charges (6 atoms, 640 k-points): 25 s on 4 vCPUs (Intel Xeon)."]}}